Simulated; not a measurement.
{"formula": "LiTaTeO6", "space_group": "R3", "property": "lattice thermal conductivity", "of": {"temperature_K": 300}, "method": {"name": "the phonons' Boltzmann equation with three-phonon, four-phonon and isotope scattering, and wave-like tunnelling between branches, on forces from r²SCAN", "program": "The DFT code, phono3py 4.13 and FourPhonon 1.3, with our own scripts for the force constants", "known_error": "In our test of r²SCAN near 300 K on 44 crystals that are bonded in three dimensions, it lay typically 13% above single crystals' measured values and 50% above polycrystals', and one in ten was off by a factor of 2."}, "notes": ["The conductivity is a mean over directions, for the perfect lattice as it is at 0 K, whether or not that survives to this temperature.", "The force constants were fitted to the forces in 158 randomly displaced supercells, with Born charges found by perturbation theory with r²SCAN.", "The strongest bonds set the cubic forces' share, which says little of a loosely held atom.", "The carriers' medians are weighted by the heat that each mode carries, and that of the free path needn't be the product of the other two. These medians follow whichever modes still carry the heat, so more scattering can raise them.", "Branches are counted from the lowest at each wavevector.", "The phonons' mesh has 1,089 wavevectors, and a listed mode's share of the heat is that of all its equivalent wavevectors together. The modes nearest Γ also stand for the longer waves that the mesh misses, so their shares, and those of the lowest frequencies, depend on the mesh.", "Tunnelling between branches is in the conductivity, and is left out of the shares of the heat and of the medians.", "The crystal is taken as perfectly ordered, and any mixing of its elements on one kind of site, as in a solid solution, would usually lower the conductivity, and greatly if their masses differ widely.", "An element's sites are numbered in the order in which the structure lists them.", "Wavevectors q are in the reciprocal axes of the conventional cell.", "The values leave out spin–orbit coupling.", "The remaining notes are on the crystal's structure and ground state.", "In a wide-gap oxide of Ti, V, Nb, Ta, Mo or W, the gap in r²SCAN is typically 0 to 15% below the measured edge of absorption, by our tests."], "structure": {"cell": {"a": 5.124, "c": 13.428}, "sites": [["Li", "3a", 0, 0, 0], ["Ta", "3a", 0, 0, 0.28], ["Te", "3a", 0, 0, 0.7807], ["O", "9b", 0.0137, 0.4064, 0.536], ["O", "9b", 0.0458, 0.7065, 0.3691]], "relaxed_in": "r²SCAN", "starting_structure": "a calculated one, made by putting other elements into a structure from the Materials Project or the Crystallography Open Database and relaxing it with the learned potential PET-OMat"}, "values": {"conductivity_W_per_m_K": 14, "conductivity_by_axis_W_per_m_K": {"a": 12, "b": 12, "c": 17}, "isotopically_pure_conductivity_W_per_m_K": 14, "conductivity_in_100_nm_grains_W_per_m_K": 8.7, "conductivity_by_axis_within_one_100_nm_grain_W_per_m_K": {"a": 8.1, "b": 8.1, "c": 10}, "frequency_below_which_heat_is_carried_in_100_nm_grains_cm-1": {"50%": 101, "90%": 207}, "percent_of_heat_by_the_lowest_three_branches_in_100_nm_grains": 87, "lattice_thermal_diffusivity_mm2_per_s": 5.1, "isochoric_heat_capacity_MJ_per_m3_K": 2.68, "heat_carriers": {"median_free_path_nm": 41, "median_speed_km_per_s": 4.0, "median_lifetime_ps": 10.0, "percent_of_heat_capacity_that_carries_half_the_heat": 1.6}, "frequency_below_which_heat_is_carried_cm-1": {"50%": 86, "90%": 142}, "percent_of_heat_by_frequency_cm-1": {"0 to 50": 20, "50 to 100": 42, "100 to 150": 29, "150 to 200": 2, "200 to 250": 1, "250 to 300": 2, "over 300": 4}, "percent_of_heat_by_branch": {"1": 31, "2": 36, "3": 25, "4": 1, "5": 1, "6": 1, "7 to 27": 6}, "modes_that_carry_the_most_heat": [{"branch": 1, "at": "q = (1/11, 0, 0)", "equivalent_wavevectors": 6, "frequency_cm-1": 27, "speed_km_per_s": 4.7, "lifetime_ps": 67, "percent_of_heat": 3.9}, {"branch": 3, "at": "q = (1/11, 0, 0)", "equivalent_wavevectors": 6, "frequency_cm-1": 42, "speed_km_per_s": 6.8, "lifetime_ps": 29, "percent_of_heat": 3.5}, {"branch": 2, "at": "q = (1/11, 0, 0)", "equivalent_wavevectors": 6, "frequency_cm-1": 29, "speed_km_per_s": 4.6, "lifetime_ps": 59, "percent_of_heat": 3.3}, {"branch": 2, "at": "q = (0, 1/11, 1/3)", "equivalent_wavevectors": 6, "frequency_cm-1": 41, "speed_km_per_s": 4.1, "lifetime_ps": 67, "percent_of_heat": 3.2}, {"branch": 3, "at": "q = (0, 0, 1/3)", "equivalent_wavevectors": 2, "frequency_cm-1": 54, "speed_km_per_s": 6.3, "lifetime_ps": 51, "percent_of_heat": 2.5}, {"branch": 2, "at": "q = (1/11, 0, 1/3)", "equivalent_wavevectors": 6, "frequency_cm-1": 55, "speed_km_per_s": 4.9, "lifetime_ps": 25, "percent_of_heat": 1.6}, {"branch": 3, "at": "q = (0, 1/11, 1/3)", "equivalent_wavevectors": 6, "frequency_cm-1": 76, "speed_km_per_s": 6.6, "lifetime_ps": 13, "percent_of_heat": 1.6}, {"branch": 3, "at": "q = (1/11, 0, 1/3)", "equivalent_wavevectors": 6, "frequency_cm-1": 67, "speed_km_per_s": 5.8, "lifetime_ps": 17, "percent_of_heat": 1.6}], "heat_capacity_weighted_anharmonic_linewidth_percent_of_frequency": 1.5, "cubic_forces_at_classical_thermal_displacements_percent_of_harmonic": 14, "four_phonon_percent_of_heat_carrying_phonons_scattering": 6, "tunnelling_percent_of_conductivity": 2}, "ground_state": {"method": "r²SCAN", "program": "dft", "energy_above_hull_meV_per_atom": 0, "magnetic_order": "none"}, "notes_on_the_results": {"notes": ["The conductivity would be 7% higher without four-phonon scattering, and unchanged in the relaxation-time approximation.", "Our own correction for the longest sound waves, which phono3py's mesh samples poorly, gives 11% of the conductivity.", "The grains' walls are taken to scatter every phonon. The conductivity in grains includes 0.33 W/(m K) of tunnelling, which was calculated again with the walls' scattering added to the modes' widths. The values by axis within one grain include tunnelling.", "By the fitted force constants, the lowest optical mode at Γ is 178 cm⁻¹, with 74% of its kinetic energy on O (62% on O1 and 12% on O2) and 16% on Ta; and the lowest mode of the waves that double the cell, at q = (0, 1/2, 1), is 81 cm⁻¹, with 53% of its kinetic energy on Ta, 35% on Te and 12% on O. A mode can be low because its atoms are heavy, so these shares needn't show which atom is held most loosely.", "A separate calculation of its harmonic spectrum, by frozen waves, found no imaginary mode at its own wavevectors."]}, "run_times": {"this_property": ["Drawing of randomly displaced supercells: 2 s on 4 vCPUs (Intel Xeon).", "r²SCAN single point, 162 runs: from 9 s (27 atoms, 9 k-points) to 39 s (45 atoms, 12 k-points) on 4 vCPUs (Intel Xeon), summing to 56 min.", "r²SCAN DFPT permittivity and Born charges with their ground state (9 atoms, 98 k-points, further k-points of its own for the field's response): 10 s on 16 vCPUs (Intel Xeon).", "phono3py and FourPhonon, phonon Boltzmann transport with three-phonon scattering and randomly sampled four-phonon processes, after a fit of force constants to given forces (9 atoms, 1,089 three-phonon q-points): 3.3 min on 16 vCPUs (AMD EPYC).", "Together these used 4.7 vCPU-hours."]}}